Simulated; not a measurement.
{"formula": "Pd14CuAs", "space_group": "Amm2", "property": "orbital make-up of the electronic states", "method": {"name": "r²SCAN, with Löwdin's projections of the states", "program": "our DFT code", "known_error": "In our tests on 61 crystals, our DFT code and VASP agreed within 0.05 eV on a centre and 1 point on a share nine times in ten, but another choice of orbitals often changes a share by 10 to 60% of itself, and typically moves a centre by 0.1 eV, or by 0.3 for an early metal's d and 0.7 for a metal's p."}, "notes": ["Our DFT code projects the states on free atoms' orbitals, made orthogonal by Löwdin's method, and our own script averages over energy, so counts and shares are approximate.", "A shell's centre is the mean energy of the middle 80% of its filled states, over all its element's atoms, and its marks are the means around their 10% and 90% points. Its count includes its share of the bonds, so a formally empty shell has one too.", "Energies are from the Fermi level, and states are counted down to −12 eV, or −17 for As 4s and As 4p. A shell may have gaps between its marks, so its centre is a mean and needn't be a level. Weight in a distant band can pull a mark far out, and the centre too.", "Densities of states are of both spins, and are converged to about 5%, except beside narrow peaks and in dips. Those at the Fermi level are averaged over about 0.1 eV, so beside a steep edge they take in its tail.", "The rest of the states lies in shells that aren't named, such as most elements' outer s, or in no orbital, as between the atoms. Most metals' empty p shells aren't projected on, so their neighbours' counts and shares take in part of that weight."], "structure": {"cell": {"a": 8.952, "b": 5.727, "c": 9.24}, "sites": [["Pd", "2a", 0, 0, 0], ["Pd", "2a", 0, 0, 0.4946], ["Pd", "4c", 0.2436, 0, 0.6803], ["Pd", "4c", 0.248, 0, 0.1899], ["Pd", "4d", 0, 0.2485, 0.7505], ["Pd", "4e", 0.5, 0.2466, 0.6506], ["Pd", "8f", 0.268, 0.2431, 0.9346], ["Cu", "2b", 0.5, 0, 0.3917], ["As", "2b", 0.5, 0, 0.8846]], "relaxed_in": "r²SCAN", "starting_structure": "a calculated one from the Alexandria database"}, "values": {"filled_shells": {"Pd 4d": {"electrons_per_atom": 9.3, "centre_eV": -2.53, "lower_mark_eV": -4.6, "upper_mark_eV": -0.5}, "Cu 3d": {"electrons_per_atom": 9.8, "centre_eV": -2.06, "lower_mark_eV": -3.7, "upper_mark_eV": -0.9}, "As 4s": {"electrons_per_atom": 1.6, "centre_eV": -11.81, "lower_mark_eV": -12.6, "upper_mark_eV": -3.3}, "As 4p": {"electrons_per_atom": 3.2, "centre_eV": -5.12, "lower_mark_eV": -6.4, "upper_mark_eV": -1.6}}, "states_at_the_fermi_level_per_eV_per_atom": 1.16, "mean_states_per_eV_per_atom_in_ranges_from_the_fermi_level": {"−1.5 to 0 eV": 1.79, "−0.3 to 0 eV": 1.52, "0 to 0.3 eV": 0.8, "0 to 1.5 eV": 0.41}, "shares_at_the_fermi_level_percent": {"Pd 4d": 89, "Cu 3d": 2, "As 4p": 2, "As 4s": 1, "the rest": 7}, "states_at_the_fermi_level_per_eV_per_atom_of_its_element": {"Pd 4d": 1.19, "Cu 3d": 0.31, "As 4s": 0.099, "As 4p": 0.28}}, "ground_state": {"method": "r²SCAN", "program": "our DFT code", "energy_above_hull_meV_per_atom": 51, "magnetic_order": "none"}, "notes_on_the_results": {"notes": ["Within 1.5 eV of the Fermi level the density of states, per eV and atom and averaged over about 0.1 eV, is highest (2.00) at −0.45 eV. Within 1.5 eV of the Fermi level it is lowest (0.20) at +1.10 eV."]}, "run_times": {"this_property": ["Our DFT code, r²SCAN single point with density of states (16 atoms, 196 k-points, 1,568-point k-mesh for the density of states): 3.5 min on 16 vCPUs (Intel Xeon)."]}}